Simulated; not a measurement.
{"step": "CH3CCHCCH* → CH2CCHCCH* + H*", "face": "CoAl(110)", "about": "Part of a network of reactions for the thermal atomic layer deposition of CoAl on itself. The slab was cut from the crystal at rev-vdW-DF2's lattice (a = 2.839 Å), and is 6.2 Å thick, with its lowest 50% of atoms held and Al and Co outermost. It's the face that NiAl and RhAl have lowest in rev-vdW-DF2, and its surface energy is 5% above that of CoAl's own lowest, (210), at the middle of the film's range of chemical potentials. In rev-vdW-DF2's tests of this slab with Cl, CO and an adatom, a finer k-mesh than the energies' moved an energy of adsorption by up to 0.02 eV (0.8%), a wider cell (where the site was the same) by 0.006 eV (0.3%), and more held layers by 0.04 eV (1.9%), where the percentages are of those energies' mean size. The clean slab has no moment in rev-vdW-DF2, but r²SCAN+rVV10 has a magnetic state that is 41 meV an atom lower, which isn't used.", "method": "Plane-wave PAW DFT in our DFT code. rev-vdW-DF2 made the structures and vibrations, from starts that learned potentials proposed, and r²SCAN+rVV10, optB88-vdW and RPBE are single points on those structures. optB88-vdW is close kin to rev-vdW-DF2, so their agreement shows little, and RPBE has no dispersion, so it binds large fragments too weakly. A star marks what is adsorbed. Each fragment is alone in its cell on a clean face, where a film that grows is crowded and rough. Energies are electronic, with no zero-point energy unless they say so. The slab is Al32Co32, with its lowest 32 atoms held, in a cell of 0.91 nm² by 22.5 Å, with a dipole correction. Its k-mesh is 2×2 shifted for structures and 3×3 shifted for energies, which are extrapolated from a Gaussian smearing of 0.2 eV. Each energy had a search for lower electronic states. rev-vdW-DF2's also tested for a magnet, and the other methods have spin only where it found one. Wavenumbers are with the slab held still, so by the reduced mass the stretch of a bond to one of its atoms is too low, by up to about half where that atom is much the lighter. Reactants and products are each at their lowest found, and apart, from runs that aren't among those timed here. Atoms count as bonded within 1.22 times the sum of their covalent radii plus 0.1 Å, and hollows of different stacking aren't told apart.", "search": "The learned potential PET-MAD began 18 scans and 40 guesses with the bonds half made, and refined the lowest, which it also tried at 24 other places. Another learned potential climbed from 32 copies of the lowest tops. DFT tried 2 of the lowest paths, and a lower one may exist. Moves between sites and conformers are taken to be faster than the step. One calculator jumped between all these structures, which is the likely cause of any warning on its trajectory's energy.", "known_errors": ["Against 15 barriers of small molecules on Ru, Rh, Ir and NiAl, derived from measurements (three are those of functionals that match molecular beams, one of them RPBE), the mean absolute error was 0.41 eV (46% of the mean size) in rev-vdW-DF2, 0.50 (55%) in r²SCAN+rVV10, 0.35 (39%) in optB88-vdW and 0.16 (18%) in RPBE. On average rev-vdW-DF2 put the 7 from the gas 0.56 eV (77%) too low, the 5 splittings on the surface 0.29 eV (31%) too low and the 3 recombinations 0.28 eV (22%) too high. In rev-vdW-DF2, 29 differences between them of over 0.2 eV (0.87 on average) were 58% off, and 86% had the right sign. So rev-vdW-DF2 missed our pass mark (0.2 eV and 25%, with differences under 50% off and 85% right in sign). RPBE met it. Trends between faces are barely tested. No measured case had a halogen, a precursor or a large ligand, or was on Mo or a silicide.", "A random 162 steps were searched again on PET-MAD alone, about three times as hard and from another seed. In rev-vdW-DF2 its top was over 0.1 eV lower (about 14% of a typical barrier) in 24, and that much higher in 11. Only 10 of the lower ones were converged saddles that lead to the products, and those were at most 0.5 eV lower.", "As a test of the program alone, VASP made r²SCAN+rVV10 single points on the same structures for 1099 steps of smaller fragments without spin. Its barriers differed from our DFT code's by a mean 0.004 eV (0.6% of their mean size), and by at most 0.03."], "outcome": "The top is a saddle that was converged on DFT's forces, with a negative curvature along its mode. DFT relaxations from its two sides gave the structures before and after it. Those could stop at 0.05 eV/Å, so either may be a shelf and no true minimum.", "top_above_the_reactants_eV": {"rev-vdW-DF2": 0.72, "r²SCAN+rVV10": 0.74, "optB88-vdW": 0.86, "RPBE": 0.93, "range": "0.21 eV, 26% of their mean size (0.14 eV without RPBE)"}, "reaction_energy_eV": {"rev-vdW-DF2": -0.32, "r²SCAN+rVV10": -0.46, "optB88-vdW": -0.22, "RPBE": -0.15, "range": "0.31 eV, 108% of their mean size (0.24 eV without RPBE)", "signs": "agree"}, "rates": {"about": "By transition-state theory, at kT/h over the highest in free energy of the top and the two sides, with no tunnelling, diffusion or count of equivalent paths. Where two fragments meet, a constant is per site, and is to be multiplied by both coverages. The adsorbate's atoms vibrate harmonically on a rigid slab, with imaginary modes and those under 50 cm⁻¹ raised to that, which understates the entropy of what is loosely bound.", "°C": [200, 300, 400], "forward": {"rev-vdW-DF2_zero_point_change_to_the_top_eV": -0.14, "rev-vdW-DF2_prefactor_over_the_top_at_300_°C_per_s": "1.4e+12", "log10_rate_constant_per_s": {"rev-vdW-DF2": [5.9, 7.0, 7.8], "r²SCAN+rVV10": [5.7, 6.9, 7.7], "optB88-vdW": [4.5, 5.8, 6.8], "RPBE": [3.7, 5.2, 6.3], "range": [2.2, 1.8, 1.5], "range_without_RPBE": [1.4, 1.2, 1.0]}}, "backward": {"rev-vdW-DF2_zero_point_change_to_the_top_eV": 0.0, "rev-vdW-DF2_prefactor_over_the_top_at_300_°C_per_s": "4.2e+12", "log10_rate_constant_per_s": {"rev-vdW-DF2": [1.5, 3.4, 4.8], "r²SCAN+rVV10": [-0.2, 2.1, 3.6], "optB88-vdW": [1.1, 3.1, 4.6], "RPBE": [1.1, 3.1, 4.5], "range": [1.7, 1.3, 1.2], "range_without_RPBE": [1.7, 1.3, 1.2]}}}, "in_rev-vdW-DF2": {"apart": {"CH3CCHCCH*": "C to 1 Al and 2 Co (×2); C to 1 Al; C to 1 Al and 1 Co", "CH2CCHCCH*": "C to 1 Al and 2 Co (×2); C to 1 Al; C to 1 Al and 1 Co; C to 1 Co", "H*": "H to 2 Co"}, "along_the_path": {"before": {"eV_against_the_top_on_the_structures_mesh": -0.72, "parting_C7–H10_Å": 1.1, "bonded": "C to 1 Al and 2 Co (×2); C to 1 Al; C to 1 Al and 1 Co"}, "top": {"eV_against_the_top_on_the_structures_mesh": 0.0, "parting_C7–H10_Å": 1.55, "bonded": "C to 1 Al and 2 Co (×3); C to 1 Al; C to 1 Co; H to 1 Co"}, "after": {"eV_against_the_top_on_the_structures_mesh": -0.68, "parting_C7–H10_Å": 2.66, "bonded": "C to 1 Al and 2 Co (×3); C to 1 Al; C to 1 Co; H to 1 Al and 2 Co"}}, "at_the_top": {"bonds_to_the_slab_Å": {"C1–Co(s)": [2.03, 2.06], "C1–Al(s)": [2.13], "C3–Co(s)": [1.93, 2.28], "C3–Al(s)": [2.07], "C4–Al(s)": [2.33], "C6–Co(s)": [2.02, 2.27], "C6–Al(s)": [2.17], "C7–Co(s)": [2.12], "H10–Co(s)": [1.54]}, "own_bonds_Å": {"C1–C3": 1.39, "C3–C4": 1.42, "C4–C6": 1.44, "C6–C7": 1.47}, "bader_charge_e": -1.92, "bader_charges_e": {"C1": -0.67, "C3": -0.6, "C4": -0.08, "C6": -0.49, "C7": -0.11}, "work_function_eV": {"clean": 5.0, "with_it": 4.29}, "d_band_centre_of_the_bonded_atoms_when_clean_eV": -0.72, "largest_move_of_a_slab_atom_Å": 0.3, "wavenumbers_cm-1": "847i 150 211 219 281 290 365 389 414 474 489 560 573 720 746 871 950 1007 1052 1091 1108 1171 1280 1438 1450 1820 2925 2980 2984 2994", "structure_Å": "C1 0.00 0.00 1.38; H2 -0.50 0.34 2.30; C3 0.94 -1.01 1.32; C4 2.06 -1.50 2.04; H5 2.34 -0.94 2.95; C6 3.06 -2.37 1.47; C7 4.39 -2.14 2.04; H8 4.43 -1.43 2.88; H9 5.03 -3.01 2.25; H10 5.35 -1.18 1.30; Al(s) -1.29 0.92 -0.04; Co(s) 1.18 0.76 -0.08; Co(s) -0.29 -1.39 -0.11; Al(s) 2.15 -1.49 -0.29; Co(s) 2.97 -3.70 -0.05; Co(s) 4.58 -1.52 0.02"}}, "run_times": ["a search for a fragment's poses with the learned potential PET-MAD (74 atoms): 520 s on 16 vCPUs (AMD EPYC).", "a search for a step's saddles with the learned potential PET-MAD (74 atoms): 368 s on 16 vCPUs (AMD EPYC).", "rev-vdW-DF2 search for a saddle and its ends in our DFT code, with the learned potential PET-MAD choosing the steps (74 atoms): 390 s on 16 vCPUs (AMD EPYC).", "rev-vdW-DF2 relaxation of a slab in our DFT code (64 atoms): 17 s on 16 vCPUs (AMD EPYC).", "rev-vdW-DF2 single point on a slab in our DFT code, with a search for lower electronic states, 3 runs (64 to 74 atoms): 11 to 697 s each on 16 vCPUs (AMD EPYC).", "r²SCAN+rVV10 single point on a slab in our DFT code, with a search for lower electronic states, 2 runs (64 to 74 atoms): 62 to 103 s each on 16 vCPUs (AMD EPYC).", "optB88-vdW single point on a slab in our DFT code, with a search for lower electronic states, 2 runs (64 to 74 atoms): 23 to 38 s each on 16 vCPUs (AMD EPYC).", "RPBE single point on a slab in our DFT code, with a search for lower electronic states, 2 runs (64 to 74 atoms): 15 to 25 s each on 16 vCPUs (AMD EPYC).", "searches for saddles and their ends with a learned potential, and not DFT (74 atoms): 28 s on one shared H100.", "rev-vdW-DF2 force constants of an adsorbate by finite differences in our DFT code, 2 runs (74 atoms): 259 to 355 s each on 16 vCPUs (AMD EPYC)."]}